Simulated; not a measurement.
{"formula": "SrCaHfSnO6", "space_group": "F-43m", "property": "electric field gradients and quadrupole couplings", "method": {"name": "r²SCAN", "program": "dft", "known_error": "In our tests on 74 crystals, 83 quadrupole couplings of various elements lay typically 10% from the measured ones, and within 25% four times in five, though small ones can be far off."}, "notes": ["The gradients are for atoms at rest. Vzz is the tensor's principal value of largest size. A coupling is the size of eQVzz/h, for the isotope's tabulated quadrupole moment Q (Stone, IAEA, INDC(NDS)-0833, 2021).", "Spin–orbit coupling is left out, which can move the gradients at and beside Hf and Sn. In our tests it moved some heavy elements' by next to nothing, and Bi's in Bi₂Se₃ by over half.", "The remaining notes are on the crystal's structure and ground state.", "The gap in r²SCAN is typically 20 to 30% too narrow, by our tests."], "values": {"sites": {"Sr": {"Vzz_1e21_V_per_m2": 0.0}, "Ca": {"Vzz_1e21_V_per_m2": 0.0}, "Hf": {"Vzz_1e21_V_per_m2": 0.0}, "Sn": {"Vzz_1e21_V_per_m2": 0.0}, "O": {"Vzz_1e21_V_per_m2": 3.18, "asymmetry": 0.4, "Vzz_axis": "along ⟨100⟩ (along its bonds to Hf and Sn)", "isotope": "17O", "quadrupole_coupling_size_MHz": 1.97, "highest_NQR_line_MHz": 0.573}}}, "structure": {"cell": {"a": 8.136}, "sites": [["Sr", "4a", 0, 0, 0], ["Ca", "4b", 0.5, 0.5, 0.5], ["Hf", "4c", 0.25, 0.25, 0.25], ["Sn", "4d", 0.75, 0.75, 0.75], ["O", "24g", 0.5012, 0.25, 0.25]], "relaxed_in": "r²SCAN", "starting_structure": "a calculated one from the Alexandria database"}, "ground_state": {"method": "r²SCAN", "program": "dft", "energy_above_hull_meV_per_atom": 96, "magnetic_order": "none"}, "notes_on_the_results": {"notes": ["By Löwdin's projections, O's p orbital along the axis of Vzz holds 1.61 electrons, and the two across it 1.73 each on average. These counts move charge from anions to cations, so they compare only between sites with like neighbours, and to about 0.03 electron. In our tests an imbalance of under 0.2 electron followed the gradient poorly."]}, "run_times": {"this_property": ["r²SCAN single point with electric field gradients (10 atoms, 7×7×7 k-mesh): 9 s on 4 vCPUs (AMD EPYC).", "r²SCAN single point (10 atoms, 7×7×7 k-mesh): 10 s on 4 vCPUs (AMD EPYC).", "Together these used 76 vCPU-seconds."]}}